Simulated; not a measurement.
{"material": "amorphous Sn₀.₆Nb₀.₄O₁.₃₄N₀.₅₇ on Si", "family": "amorphous insulators on silicon, germanium and other cubic channels", "design": {"channel": "Si", "host": "Sn", "guest": "Nb", "share": 0.4, "nitrogen": 0.3}, "what": "one periodic stack of amorphous Sn₀.₆Nb₀.₄O₁.₃₄N₀.₅₇ and Si(001), with two interfaces", "formula": "Nb17Sn25N29O65Si88", "method": "A stack is periodic, with two abrupt interfaces on Si(001), and has no native oxide, interlayer, hydrogen or fixed charge. The insulator has just enough extra anions to take the electrons of the faces' cut bonds. The insulator was melted and quenched between the faces by the learned potential PET-MAD, with every mass set to 25 u, under restraints that keep the channel whole, its back bonds free of anions, the anions apart and the film unpolarised. Then r²SCAN relaxed it for up to about eight steps at one k-point, with the channel's inner planes held, and lined up the two sides by the potentials at their atoms. The insulator's edges are medians over 5 cells of the glass alone, which PET-MAD quenched and r²SCAN relaxed. They are from PBE0 with 1/ε∞ of exact exchange, in one snapshot of PET-MAD's zero-point and 300 K vibrations. The channel's edges are HSE06's at r²SCAN's lattice, with the valence edge raised as spin–orbit coupling raises r²SCAN's. The code is our DFT code, but for the channel's lattice and spin–orbit shift and the glass's ε∞, which are VASP's.", "check_against_measurements": {"summary": "This method failed its check, against internal photoemission from one group on 12 channels and photoemission from seven groups on silicon. Between channels, a change in the insulator's conduction edge over the channel's valence edge was 0.68 eV off (root mean square), where 0.5 was allowed and predicting no change gives 0.70. A change of insulator was 0.69 eV off for electrons, against 0.64, and 0.87 for holes, against 0.92. Without silica, both were about twice as far off as predicting no change. Against internal photoemission, the conduction edges of insulators other than silica lay 0.5 eV too low on silicon, on average, and 0.5 eV too high on germanium. Barriers for holes were 0.7 eV too high on average, and Al₂O₃'s and HfO₂'s on silicon 0.9 to 2.3 eV too high. Nine of the alloy channels weren't compared, SiGe among them. The channel's gap, which the barrier for electrons subtracts, is unchecked, as are the density, the permittivity and the bonds.", "properties": {}}, "caveats": ["The potential feels no long-range field, and it sets where the ions near the interface end up, and so the interface's dipole. Melting eight pairs again in r²SCAN moved their mean barriers by up to 0.7 eV, and the standard errors leave that out.", "A stack has a gap if r²SCAN gives it over 0.3 eV at its one k-point. The others are averaged in, and the mean is unsound if they are the majority.", "By our own rule, a cell is partly crystallised if its cations' strongest Bragg peak is over half a perfect crystal's. Glassy ones have 0.15 to 0.4 of it, and some lie between.", "The hybrid's gaps of these glasses can miss those of real films by about 2 eV either way. Silica's is 9.9 eV against a measured 8.9 (Afanas'ev and Stesmans, 2000)."], "this_stack": {"electron_barrier_ev": -0.012, "hole_barrier_ev": 1.859, "r2scan_gap_at_one_k_point_ev": 0.369}, "mean_of_all_stacks": {"electron_barrier_ev": null, "hole_barrier_ev": null, "percent_with_a_gap": 30.0}, "partly_crystallised": false, "strongest_bragg_peak_of_the_cations": 0.191, "mean_atom_of_the_channel_faces": {"bonds_to_insulator_anions": 2.125, "bonds_to_insulator_cations": 0.062, "bonds_along_the_face": 0.0, "share_with_under_four_bonds": 0.0}, "largest_force_left_ev_angstrom": 0.097, "quench_ps": 14.4, "structure_from_learned_potential": {"lattice_angstrom": [[10.88, 0.0, 0.0], [0.0, 10.88, 0.0], [0.0, 0.0, 31.782]], "sites_fractional": [["Si", 0.0296, 0.0301, 0.4292], ["Si", 0.2301, 0.2477, 0.4284], ["Si", 0.0029, 0.4979, 0.4209], ["Si", 0.1749, 0.7197, 0.4451], ["Si", 0.5135, 0.9924, 0.4316], ["Si", 0.7187, 0.2068, 0.4343], ["Si", 0.5635, 0.5129, 0.4278], ["Si", 0.7666, 0.7295, 0.4326], ["Si", 0.1303, 0.3752, 0.3797], ["Si", 0.3768, 0.1198, 0.3889], ["Si", 0.1251, 0.8678, 0.3891], ["Si", 0.3926, 0.6142, 0.3953], ["Si", 0.6405, 0.3599, 0.385], ["Si", 0.8749, 0.1249, 0.3877], ["Si", 0.6383, 0.8665, 0.3884], ["Si", 0.8743, 0.6215, 0.3803], ["Si", 0.9963, 0.2488, 0.3421], ["Si", 0.2505, 0.9967, 0.3447], ["Si", 0.0011, 0.7529, 0.3422], ["Si", 0.2603, 0.5069, 0.3438], ["Si", 0.4978, 0.2473, 0.3441], ["Si", 0.7521, 0.9987, 0.344], ["Si", 0.5016, 0.7503, 0.3462], ["Si", 0.7484, 0.495, 0.3409], ["Si", 0.125, 0.125, 0.2995], ["Si", 0.375, 0.375, 0.2995], ["Si", 0.125, 0.625, 0.2995], ["Si", 0.375, 0.875, 0.2995], ["Si", 0.625, 0.125, 0.2995], ["Si", 0.875, 0.375, 0.2995], ["Si", 0.625, 0.625, 0.2995], ["Si", 0.875, 0.875, 0.2995], ["Si", 0.0, 0.0, 0.2567], ["Si", 0.25, 0.25, 0.2567], ["Si", 0.0, 0.5, 0.2567], ["Si", 0.25, 0.75, 0.2567], ["Si", 0.5, 0.0, 0.2567], ["Si", 0.75, 0.25, 0.2567], ["Si", 0.5, 0.5, 0.2567], ["Si", 0.75, 0.75, 0.2567], ["Si", 0.125, 0.375, 0.2139], ["Si", 0.375, 0.125, 0.2139], ["Si", 0.125, 0.875, 0.2139], ["Si", 0.375, 0.625, 0.2139], ["Si", 0.625, 0.375, 0.2139], ["Si", 0.875, 0.125, 0.2139], ["Si", 0.625, 0.875, 0.2139], ["Si", 0.875, 0.625, 0.2139], ["Si", 0.0, 0.25, 0.1712], ["Si", 0.25, 0.0, 0.1712], ["Si", 0.0, 0.75, 0.1712], ["Si", 0.25, 0.5, 0.1712], ["Si", 0.5, 0.25, 0.1712], ["Si", 0.75, 0.0, 0.1712], ["Si", 0.5, 0.75, 0.1712], ["Si", 0.75, 0.5, 0.1712], ["Si", 0.125, 0.125, 0.1284], ["Si", 0.375, 0.375, 0.1284], ["Si", 0.125, 0.625, 0.1284], ["Si", 0.375, 0.875, 0.1284], ["Si", 0.625, 0.125, 0.1284], ["Si", 0.875, 0.375, 0.1284], ["Si", 0.625, 0.625, 0.1284], ["Si", 0.875, 0.875, 0.1284], ["Si", 0.9956, 0.0044, 0.0871], ["Si", 0.2501, 0.255, 0.0828], ["Si", 0.0019, 0.4987, 0.082], ["Si", 0.2487, 0.7514, 0.0849], ["Si", 0.4979, 0.9986, 0.0862], ["Si", 0.7424, 0.2575, 0.0849], ["Si", 0.4953, 0.5067, 0.0856], ["Si", 0.7544, 0.7447, 0.0872], ["Si", 0.1282, 0.3788, 0.0359], ["Si", 0.3716, 0.1165, 0.041], ["Si", 0.1202, 0.8794, 0.0451], ["Si", 0.3747, 0.6317, 0.0412], ["Si", 0.622, 0.3907, 0.0419], ["Si", 0.8651, 0.126, 0.0455], ["Si", 0.6305, 0.8714, 0.0477], ["Si", 0.8721, 0.6263, 0.0398], ["Si", 0.9963, 0.2296, 0.0], ["Si", 0.2111, 0.0283, 0.0018], ["Si", 0.9766, 0.7815, 0.0035], ["Si", 0.2848, 0.4904, 0.9933], ["Si", 0.514, 0.3008, 0.9868], ["Si", 0.7648, 0.9774, 0.0025], ["Si", 0.5178, 0.7496, 0.0015], ["Si", 0.7161, 0.5391, 0.9958], ["O", 0.7667, 0.0408, 0.7936], ["O", 0.829, 0.4778, 0.615], ["N", 0.4507, 0.026, 0.7093], ["N", 0.6086, 0.1067, 0.4466], ["Sn", 0.0011, 0.6823, 0.7306], ["N", 0.6579, 0.6249, 0.4497], ["Sn", 0.5295, 0.1743, 0.6706], ["N", 0.4001, 0.3996, 0.9713], ["N", 0.3678, 0.4833, 0.7733], ["O", 0.1566, 0.491, 0.8716], ["Nb", 0.0951, 0.1826, 0.7545], ["O", 0.3437, 0.5504, 0.6342], ["N", 0.9419, 0.8545, 0.8412], ["N", 0.0591, 0.6311, 0.6103], ["Nb", 0.2697, 0.1356, 0.9064], ["Sn", 0.3239, 0.4273, 0.9086], ["Sn", 0.3624, 0.6359, 0.8161], ["O", 0.9508, 0.6228, 0.8975], ["Sn", 0.3565, 0.8027, 0.5053], ["N", 0.251, 0.33, 0.4738], ["O", 0.6894, 0.0181, 0.961], ["O", 0.7111, 0.539, 0.8597], ["Nb", 0.9002, 0.1186, 0.6914], ["O", 0.8958, 0.9564, 0.7196], ["N", 0.5093, 0.0508, 0.8018], ["Nb", 0.7132, 0.8767, 0.5772], ["N", 0.6118, 0.2479, 0.726], ["Nb", 0.018, 0.4327, 0.8382], ["O", 0.4624, 0.8466, 0.9675], ["O", 0.1327, 0.1365, 0.4382], ["O", 0.6536, 0.7836, 0.6288], ["O", 0.35, 0.8488, 0.5655], ["Nb", 0.8624, 0.9111, 0.7818], ["O", 0.7748, 0.5029, 0.5313], ["N", 0.7861, 0.7432, 0.7966], ["O", 0.1541, 0.7892, 0.8815], ["O", 0.8191, 0.3004, 0.6794], ["O", 0.9593, 0.5772, 0.8188], ["O", 0.8491, 0.913, 0.6252], ["N", 0.0936, 0.3494, 0.7903], ["N", 0.0628, 0.9337, 0.5722], ["Sn", 0.6172, 0.6112, 0.9111], ["Sn", 0.4411, 0.3948, 0.6065], ["O", 0.602, 0.9962, 0.5759], ["O", 0.0565, 0.7339, 0.9639], ["Sn", 0.3549, 0.9975, 0.7723], ["O", 0.3036, 0.0272, 0.6375], ["O", 0.8389, 0.9702, 0.5433], ["N", 0.4417, 0.0667, 0.8983], ["O", 0.9039, 0.504, 0.7265], ["Nb", 0.322, 0.8931, 0.6792], ["O", 0.5192, 0.5018, 0.691], ["Nb", 0.9257, 0.5677, 0.5754], ["O", 0.8501, 0.3509, 0.7993], ["N", 0.6884, 0.2523, 0.8718], ["O", 0.5623, 0.5443, 0.6038], ["N", 0.2298, 0.5543, 0.9474], ["Sn", 0.9571, 0.1028, 0.5696], ["Sn", 0.2044, 0.4469, 0.749], ["O", 0.3646, 0.2743, 0.8728], ["O", 0.1297, 0.3817, 0.6394], ["N", 0.3782, 0.2725, 0.6506], ["O", 0.9174, 0.7427, 0.6751], ["Sn", 0.8878, 0.3488, 0.5096], ["Sn", 0.5121, 0.3926, 0.7496], ["Nb", 0.7809, 0.3087, 0.6192], ["Nb", 0.1752, 0.5418, 0.6468], ["Nb", 0.8469, 0.7105, 0.8522], ["O", 0.8306, 0.2548, 0.5626], ["N", 0.1634, 0.7892, 0.4929], ["O", 0.9794, 0.9926, 0.4745], ["Nb", 0.5396, 0.6306, 0.6549], ["O", 0.7059, 0.0524, 0.6838], ["N", 0.3206, 0.6516, 0.4439], ["N", 0.4626, 0.9358, 0.479], ["O", 0.8977, 0.3728, 0.8779], ["N", 0.9024, 0.2554, 0.9594], ["Nb", 0.8095, 0.3733, 0.7376], ["N", 0.6741, 0.4809, 0.7664], ["O", 0.1737, 0.8282, 0.6555], ["O", 0.6214, 0.2828, 0.952], ["N", 0.3327, 0.3941, 0.5532], ["O", 0.0107, 0.4618, 0.5416], ["N", 0.1498, 0.5756, 0.7058], ["Nb", 0.1122, 0.9289, 0.839], ["Sn", 0.5233, 0.1722, 0.8515], ["Sn", 0.0125, 0.8144, 0.6238], ["O", 0.2734, 0.0179, 0.9548], ["O", 0.4284, 0.7627, 0.669], ["O", 0.6871, 0.8744, 0.7408], ["Sn", 0.2113, 0.2573, 0.5341], ["O", 0.0288, 0.2158, 0.5224], ["Sn", 0.2035, 0.2108, 0.6543], ["O", 0.3039, 0.0972, 0.5322], ["O", 0.0316, 0.0046, 0.7887], ["N", 0.6107, 0.6448, 0.9761], ["O", 0.9367, 0.4112, 0.4539], ["Sn", 0.6516, 0.6741, 0.76], ["O", 0.2631, 0.8813, 0.7336], ["O", 0.4609, 0.5458, 0.8857], ["O", 0.1474, 0.1674, 0.5926], ["O", 0.0964, 0.1193, 0.9918], ["O", 0.897, 0.1582, 0.6277], ["O", 0.2323, 0.1269, 0.7855], ["N", 0.0799, 0.1136, 0.6919], ["Sn", 0.2444, 0.989, 0.5787], ["O", 0.4414, 0.6348, 0.5212], ["Sn", 0.6282, 0.5996, 0.5131], ["N", 0.612, 0.2831, 0.6203], ["Sn", 0.5222, 0.0995, 0.5164], ["O", 0.7526, 0.4879, 0.947], ["Nb", 0.1096, 0.6546, 0.914], ["O", 0.521, 0.4514, 0.4743], ["N", 0.9136, 0.2092, 0.7428], ["O", 0.2594, 0.8882, 0.8152], ["Sn", 0.5076, 0.0203, 0.9544], ["O", 0.8746, 0.882, 0.9879], ["O", 0.8947, 0.7328, 0.5578], ["N", 0.4665, 0.1543, 0.9993], ["O", 0.5488, 0.3249, 0.8121], ["O", 0.717, 0.7531, 0.8905], ["Nb", 0.7082, 0.3866, 0.8313], ["Sn", 0.9808, 0.8497, 0.5129], ["O", 0.8554, 0.7717, 0.4707], ["Sn", 0.6186, 0.0567, 0.7486], ["O", 0.0788, 0.607, 0.4447], ["Nb", 0.7821, 0.3172, 0.9241], ["O", 0.6514, 0.7622, 0.5397], ["O", 0.5007, 0.7234, 0.7875], ["O", 0.6727, 0.6794, 0.6968], ["O", 0.7588, 0.2611, 0.4792], ["Sn", 0.7559, 0.8527, 0.6797], ["O", 0.2067, 0.2749, 0.9293], ["Sn", 0.3464, 0.4847, 0.4949], ["O", 0.1394, 0.0657, 0.8741], ["O", 0.2048, 0.2871, 0.7184]]}, "structure_after_r2scan": {"lattice_angstrom": [[10.88, 0.0, 0.0], [0.0, 10.88, 0.0], [0.0, 0.0, 31.782]], "sites_fractional": [["Si", 0.0328, 0.0305, 0.4288], ["Si", 0.2303, 0.2513, 0.4272], ["Si", 0.0017, 0.5044, 0.4213], ["Si", 0.1762, 0.7195, 0.4455], ["Si", 0.5138, 0.9963, 0.4327], ["Si", 0.7216, 0.2089, 0.434], ["Si", 0.565, 0.5162, 0.4286], ["Si", 0.7666, 0.7341, 0.4327], ["Si", 0.1276, 0.3796, 0.3788], ["Si", 0.3772, 0.1232, 0.3876], ["Si", 0.1277, 0.8674, 0.3898], ["Si", 0.3925, 0.6093, 0.3941], ["Si", 0.6416, 0.3609, 0.3864], ["Si", 0.8755, 0.1233, 0.3886], ["Si", 0.6357, 0.8674, 0.3874], ["Si", 0.8737, 0.6254, 0.3793], ["Si", 0.9952, 0.2483, 0.3427], ["Si", 0.2513, 0.9969, 0.3449], ["Si", 0.0032, 0.7552, 0.3423], ["Si", 0.261, 0.5068, 0.3432], ["Si", 0.5001, 0.2497, 0.3441], ["Si", 0.752, 0.9996, 0.3441], ["Si", 0.4995, 0.7482, 0.3463], ["Si", 0.7482, 0.4952, 0.3414], ["Si", 0.125, 0.125, 0.2995], ["Si", 0.375, 0.375, 0.2995], ["Si", 0.125, 0.625, 0.2995], ["Si", 0.375, 0.875, 0.2995], ["Si", 0.625, 0.125, 0.2995], ["Si", 0.875, 0.375, 0.2995], ["Si", 0.625, 0.625, 0.2995], ["Si", 0.875, 0.875, 0.2995], ["Si", 0.0, 0.0, 0.2567], ["Si", 0.25, 0.25, 0.2567], ["Si", 0.0, 0.5, 0.2567], ["Si", 0.25, 0.75, 0.2567], ["Si", 0.5, 0.0, 0.2567], ["Si", 0.75, 0.25, 0.2567], ["Si", 0.5, 0.5, 0.2567], ["Si", 0.75, 0.75, 0.2567], ["Si", 0.125, 0.375, 0.2139], ["Si", 0.375, 0.125, 0.2139], ["Si", 0.125, 0.875, 0.2139], ["Si", 0.375, 0.625, 0.2139], ["Si", 0.625, 0.375, 0.2139], ["Si", 0.875, 0.125, 0.2139], ["Si", 0.625, 0.875, 0.2139], ["Si", 0.875, 0.625, 0.2139], ["Si", 0.0, 0.25, 0.1712], ["Si", 0.25, 0.0, 0.1712], ["Si", 0.0, 0.75, 0.1712], ["Si", 0.25, 0.5, 0.1712], ["Si", 0.5, 0.25, 0.1712], ["Si", 0.75, 0.0, 0.1712], ["Si", 0.5, 0.75, 0.1712], ["Si", 0.75, 0.5, 0.1712], ["Si", 0.125, 0.125, 0.1284], ["Si", 0.375, 0.375, 0.1284], ["Si", 0.125, 0.625, 0.1284], ["Si", 0.375, 0.875, 0.1284], ["Si", 0.625, 0.125, 0.1284], ["Si", 0.875, 0.375, 0.1284], ["Si", 0.625, 0.625, 0.1284], ["Si", 0.875, 0.875, 0.1284], ["Si", 0.9947, 0.0048, 0.0869], ["Si", 0.2498, 0.2554, 0.0823], ["Si", 0.0014, 0.4985, 0.0822], ["Si", 0.2478, 0.7517, 0.0849], ["Si", 0.4963, 0.0004, 0.086], ["Si", 0.7423, 0.2568, 0.085], ["Si", 0.4942, 0.5082, 0.0853], ["Si", 0.752, 0.7465, 0.0871], ["Si", 0.1267, 0.3789, 0.0353], ["Si", 0.3686, 0.1156, 0.0402], ["Si", 0.1173, 0.8769, 0.0445], ["Si", 0.3725, 0.633, 0.0401], ["Si", 0.6193, 0.3886, 0.0421], ["Si", 0.8629, 0.1252, 0.0446], ["Si", 0.6282, 0.8734, 0.047], ["Si", 0.8685, 0.6245, 0.0404], ["Si", 0.9951, 0.2302, 0.0005], ["Si", 0.2056, 0.0278, 0.002], ["Si", 0.9712, 0.7785, 0.0043], ["Si", 0.2813, 0.4905, 0.9932], ["Si", 0.5104, 0.3002, 0.9869], ["Si", 0.7635, 0.9765, 0.0016], ["Si", 0.5161, 0.7507, 0.0011], ["Si", 0.7134, 0.5374, 0.9966], ["O", 0.7535, 0.0495, 0.7901], ["O", 0.8326, 0.4856, 0.6133], ["N", 0.4658, 0.0326, 0.6956], ["N", 0.609, 0.1101, 0.4466], ["Sn", 0.0023, 0.6856, 0.7308], ["N", 0.6592, 0.6296, 0.4498], ["Sn", 0.525, 0.1909, 0.6647], ["N", 0.3985, 0.4006, 0.9708], ["N", 0.3683, 0.4851, 0.7742], ["O", 0.1427, 0.4903, 0.8714], ["Nb", 0.0934, 0.1855, 0.7532], ["O", 0.3416, 0.5622, 0.6322], ["N", 0.9244, 0.8636, 0.8437], ["N", 0.0606, 0.6441, 0.6086], ["Nb", 0.2667, 0.1315, 0.9077], ["Sn", 0.3191, 0.4249, 0.909], ["Sn", 0.366, 0.6318, 0.8192], ["O", 0.9388, 0.6243, 0.8954], ["Sn", 0.356, 0.8164, 0.5084], ["N", 0.2561, 0.3343, 0.4716], ["O", 0.6903, 0.0188, 0.9592], ["O", 0.7018, 0.5352, 0.8591], ["Nb", 0.8963, 0.1241, 0.6902], ["O", 0.8987, 0.9567, 0.7207], ["N", 0.5016, 0.0539, 0.7984], ["Nb", 0.7171, 0.8851, 0.5761], ["N", 0.6059, 0.2517, 0.7226], ["Nb", 0.009, 0.4349, 0.8362], ["O", 0.4629, 0.8451, 0.9653], ["O", 0.1357, 0.1383, 0.4359], ["O", 0.6615, 0.7893, 0.6276], ["O", 0.3503, 0.8665, 0.5678], ["Nb", 0.8537, 0.9215, 0.781], ["O", 0.774, 0.5104, 0.5301], ["N", 0.7851, 0.7489, 0.7938], ["O", 0.14, 0.7899, 0.8837], ["O", 0.8141, 0.3059, 0.6783], ["O", 0.9538, 0.5819, 0.8171], ["O", 0.8553, 0.9195, 0.6249], ["N", 0.0929, 0.3517, 0.7889], ["N", 0.0636, 0.9429, 0.5715], ["Sn", 0.6136, 0.6064, 0.9122], ["Sn", 0.4348, 0.4112, 0.6027], ["O", 0.606, 0.0043, 0.5754], ["O", 0.0471, 0.723, 0.9646], ["Sn", 0.3443, 0.9775, 0.7822], ["O", 0.2948, 0.0456, 0.6369], ["O", 0.841, 0.9799, 0.5427], ["N", 0.4385, 0.0631, 0.8964], ["O", 0.904, 0.5071, 0.7249], ["Nb", 0.3355, 0.9095, 0.6772], ["O", 0.517, 0.5096, 0.6892], ["Nb", 0.9292, 0.5771, 0.5737], ["O", 0.8505, 0.3562, 0.7971], ["N", 0.6843, 0.2489, 0.8703], ["O", 0.5605, 0.555, 0.6006], ["N", 0.2245, 0.5518, 0.9465], ["Sn", 0.9575, 0.1126, 0.5683], ["Sn", 0.2048, 0.4523, 0.7489], ["O", 0.362, 0.2726, 0.8727], ["O", 0.1275, 0.3953, 0.6384], ["N", 0.3734, 0.2872, 0.6459], ["O", 0.921, 0.7482, 0.6751], ["Sn", 0.8839, 0.3574, 0.5087], ["Sn", 0.5109, 0.3955, 0.7487], ["Nb", 0.7813, 0.3191, 0.618], ["Nb", 0.1747, 0.554, 0.6462], ["Nb", 0.8375, 0.7133, 0.8513], ["O", 0.83, 0.2625, 0.5618], ["N", 0.1683, 0.789, 0.4937], ["O", 0.9892, 0.9998, 0.4757], ["Nb", 0.5415, 0.6386, 0.6535], ["O", 0.7197, 0.0548, 0.6827], ["N", 0.3154, 0.6441, 0.4417], ["N", 0.4628, 0.9436, 0.4802], ["O", 0.8854, 0.3722, 0.875], ["N", 0.9003, 0.2637, 0.9589], ["Nb", 0.8072, 0.3795, 0.7362], ["N", 0.6721, 0.4858, 0.7648], ["O", 0.1804, 0.84, 0.6551], ["O", 0.6173, 0.2815, 0.951], ["N", 0.3214, 0.4133, 0.5509], ["O", 0.0116, 0.47, 0.5395], ["N", 0.1518, 0.5809, 0.7056], ["Nb", 0.0942, 0.9258, 0.8415], ["Sn", 0.5184, 0.173, 0.8509], ["Sn", 0.0199, 0.8259, 0.6248], ["O", 0.2678, 0.0146, 0.9545], ["O", 0.434, 0.7707, 0.6665], ["O", 0.6798, 0.8801, 0.7385], ["Sn", 0.208, 0.2703, 0.5317], ["O", 0.027, 0.2249, 0.5202], ["Sn", 0.2, 0.2231, 0.6536], ["O", 0.2998, 0.1105, 0.5312], ["O", 0.0226, 0.0089, 0.7911], ["N", 0.6109, 0.6452, 0.9763], ["O", 0.9326, 0.413, 0.4523], ["Sn", 0.6465, 0.6802, 0.759], ["O", 0.2869, 0.8873, 0.7325], ["O", 0.4573, 0.5443, 0.8854], ["O", 0.1414, 0.1827, 0.5913], ["O", 0.0922, 0.1189, 0.99], ["O", 0.8979, 0.1685, 0.6267], ["O", 0.2298, 0.1184, 0.7815], ["N", 0.0807, 0.1208, 0.6921], ["Sn", 0.241, 0.0061, 0.5784], ["O", 0.4384, 0.648, 0.5194], ["Sn", 0.6251, 0.6074, 0.5136], ["N", 0.6108, 0.297, 0.6175], ["Sn", 0.5266, 0.1128, 0.5156], ["O", 0.7502, 0.4868, 0.9472], ["Nb", 0.0994, 0.6496, 0.9142], ["O", 0.5204, 0.4592, 0.4757], ["N", 0.911, 0.2112, 0.7416], ["O", 0.2364, 0.8672, 0.8151], ["Sn", 0.5082, 0.019, 0.9532], ["O", 0.8721, 0.8799, 0.9869], ["O", 0.896, 0.7391, 0.5547], ["N", 0.4616, 0.1527, 0.9972], ["O", 0.553, 0.3191, 0.8095], ["O", 0.7026, 0.7505, 0.8876], ["Nb", 0.7096, 0.3833, 0.8308], ["Sn", 0.9858, 0.8555, 0.5126], ["O", 0.8583, 0.7836, 0.4684], ["Sn", 0.6065, 0.0605, 0.7432], ["O", 0.0726, 0.6114, 0.4473], ["Nb", 0.7783, 0.3156, 0.9248], ["O", 0.6534, 0.7718, 0.5382], ["O", 0.4939, 0.7285, 0.7867], ["O", 0.6748, 0.6829, 0.6957], ["O", 0.7587, 0.2614, 0.4798], ["Sn", 0.7608, 0.8569, 0.679], ["O", 0.2034, 0.2726, 0.9283], ["Sn", 0.3422, 0.4965, 0.4916], ["O", 0.1396, 0.0646, 0.873], ["O", 0.2073, 0.2941, 0.7174]]}, "definitions": "The barrier for holes is the channel's valence edge less the insulator's, and that for electrons is the insulator's conduction edge less the channel's. By our own rule, the glass's valence edge passes over one filled level for every 20 anions, which in oxides usually puts it 0.2 to 0.7 eV under the highest, and with nitrogen can put it further. Its conduction edge passes over up to as many empty levels that are spread over fewer than ten atoms.", "notes_on_the_results": {"why_null": "Most of this design's stacks have no gap, so charge can cross their interfaces and pin the line-up. The mean barriers are left null, as are those of each stack with no gap."}, "run_times": ["r²SCAN and HSE06 on the channel's crystal in our DFT code (8 atoms): 26 s on 16 vCPUs (Intel Xeon).", "melt, quench and vibrations of the glass with PET-MAD, 6 runs (108 atoms): 4,852 to 5,040 s each on 4 vCPUs (AMD EPYC).", "r²SCAN relaxation of the glass in our DFT code, 5 runs (108 atoms): 619 to 843 s each on 16 vCPUs (AMD EPYC, Intel Xeon).", "levels of the glass in our DFT code, once with HSE06 and twice with dielectric-dependent PBE0, 5 runs (108 atoms): 309 to 1,122 s each on 16 vCPUs (AMD EPYC, Intel Xeon).", "r²SCAN relaxation of the glass in our DFT code, with no result: 568 s on 16 vCPUs (AMD EPYC).", "melt and quench of the insulator on the channel with PET-MAD, 10 runs (224 atoms): 521 to 1,847 s each on 16 vCPUs (AMD EPYC, Intel Xeon).", "r²SCAN relaxation of the stack in our DFT code, 10 runs (224 atoms): 160 to 383 s each on 16 vCPUs (AMD EPYC, Intel Xeon)."]}